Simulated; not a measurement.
{"formula": "YB3O6", "space_group": "Ibam", "property": "point defect", "of": {"defect": "Mg on Y's site"}, "method": {"name": "DD-RSH-CAM supercell at one k-point, with the atoms held where r²SCAN left them after a search in PBEsol, and corrected for its size", "program": "VASP 6.6.1, with our DFT code for the band gap and the permittivities, and pydefect 0.10.1 for the correction", "known_error": "Four deep acceptors' levels were 0.4 to 1.2 eV deeper than measured."}, "notes": ["Charges from +3 to −1 were calculated, in a supercell of 80 atoms whose images lie 9.8 Å apart. There, at one mean-value k-point, away from Γ, VASP relaxed 18 defect structures with PBEsol, and then, with r²SCAN, the best at each charge that the defect held. A relaxation stops, often at its first step in the second functional, once it is predicted to gain under 4 meV more in the first or 8 meV in the second, and that gain is counted. One that runs out of steps may have up to 50 meV left. The size correction (after Kumagai and Oba) uses a static permittivity of 7.4 to 8.9 by axis.", "VASP then ran DD-RSH-CAM on four of the defect's structures and on the perfect cell, with the atoms held. Those are the states that were stable in r²SCAN or might become so, and the hybrid hasn't tested any other charge. The valence-band top is the perfect cell's highest level, moved by r²SCAN's step from its k-point to the true top, and the gap of 9.1 eV is DD-RSH-CAM's by our DFT code. DD-RSH-CAM's share of exact exchange falls from 100% at short range to 33% at long range, which is the inverse of the crystal's electronic permittivity, and is half way between at 0.3 Å.", "This Mg has no valence electron left to give once the defect's charge is −1, so at +1 the further holes are on the host's atoms. Only the nearest neighbours are listed, so longer bonds may be left out.", "The remaining notes are on the crystal's structure and ground state.", "The gap in r²SCAN is typically 20 to 30% too narrow, by our tests."], "caution": "Some of these results are doubtful; see the notes after them.", "values": {"host_band_gap_eV": 9.14, "stable_charges": [1, 0, -1], "further_charges_may_be_stable": true, "transition_levels": [{"charges": "+1/0", "above_valence_band_eV": 1.58, "below_conduction_band_eV": 7.56}, {"charges": "0/-1", "above_valence_band_eV": 2.36, "below_conduction_band_eV": 6.78}]}, "structure": {"cell": {"a": 6.062, "b": 8.327, "c": 7.759}, "sites": [["Y", "4a", 0, 0, 0.25], ["B", "4b", 0.5, 0, 0.25], ["B", "8j", 0.1199, 0.3142, 0], ["O", "8j", 0.0664, 0.1588, 0], ["O", "16k", 0.1529, 0.3997, 0.1519]], "relaxed_in": "r²SCAN", "starting_structure": "a calculated one from the Materials Project"}, "ground_state": {"method": "r²SCAN", "program": "our DFT code", "energy_above_hull_meV_per_atom": 0, "magnetic_order": "none"}, "notes_on_the_results": {"notes": ["As the Fermi level rises through the gap, the defect's charge goes from +1 to 0, then −1. (+1/0) lies 1.58 eV above the valence-band top and 7.56 eV below the conduction-band bottom. (0/−1) lies 2.36 eV above the valence-band top and 6.78 eV below the conduction-band bottom.", "Counting from the valence-band top, the study from r²SCAN's energies, in HSE06's gap of 6.9 eV, has (0/−1) at 1.37 eV. That puts (0/−1) 5.56 eV below HSE06's conduction-band bottom. That study's energy at a charge of 0 isn't plain r²SCAN's, whose self-interaction tends to spread a carrier. The trapped hole's energy is taken from its orbital, as calculated in the same structure without that carrier.", "At a charge of −1, it has 7 O at 2.20 to 2.53 Å, where Y had 8 O at 2.39 Å (of which 1 O is now 2.73 Å away). At a charge of 0, with one unpaired electron and 80% of the atoms' spin on one O, it has 6 O at 2.04 to 2.54 Å, where Y had 8 O at 2.39 Å (of which 2 O are now 2.60 to 3.16 Å away), and lies 0.4 Å off the site. At a charge of +1, it has 6 O at 2.07 to 2.47 Å, where Y had 8 O at 2.39 Å (of which 2 O are now 2.63 to 2.69 Å away), and lies 0.3 Å off the site, and one O atom has moved 0.9 Å off its site, and two O have formed a bond of 1.52 Å.", "At a charge of 0, DD-RSH-CAM leaves a force of 1.7 eV/Å, net of any in the perfect cell, on an atom, so that state might gain up to some tenths of an eV by relaxing. With self-interaction taken out, the study in r²SCAN traps a hole 1.37 eV from the valence-band top, at a charge of 0. Methods can differ by half an eV or more on such a carrier, even on one structure.", "No starting structure put a second hole into the first one's distortion, so a state with two may lie lower than any here, which would deepen its level or add one.", "In the study in r²SCAN, the last hole at a charge of +1 is bound hardly more deeply, if at all, than one that traps itself in the perfect crystal, which gains 0.52 eV with its self-interaction avoided. So it may belong or pass to the host, and that charge may not be stable. In our tests on nine oxides of Zn, Cd or main-group metals, DD-RSH-CAM's gap was always wider than the measured one, by 0.7 eV on average. So this gap may be too wide, and levels may lie nearer one edge or both than is given.", "Another form of this crystal is 1 meV per atom lower, so this one may be unstable to a distortion that this supercell can't hold.", "The remaining notes are on the crystal's structure and ground state.", "The crystal's relaxation began in space group C2/c with 20 atoms in the primitive cell, and ended within 0.03 Å of the higher symmetry of space group Ibam."]}, "run_times": {"this_property": ["Our DFT code, r²SCAN DFPT permittivity and Born charges with their ground state (20 atoms, 45 k-points, further k-points of its own for the field's response): 10 s on 16 vCPUs (AMD EPYC).", "Our DFT code, RPA@r²SCAN dielectric matrix at one q-point with its ground state (20 atoms, 3 k-points, 817 empty bands, 150 eV screening cutoff): 18 s on 16 vCPUs (Intel Xeon).", "Our DFT code, DD-RSH-CAM single point (20 atoms, 3×3×3 k-mesh): 24 s on 16 vCPUs (Intel Xeon).", "Our DFT code, DD-RSH-CAM's screened stand-in single point with band energies (20 atoms, 3×3×3 k-mesh, bands at 1 k-point): 52 s on 16 vCPUs (Intel Xeon).", "Our DFT code, r²SCAN single point (20 atoms, 45 k-points): 13 s on 4 vCPUs (Intel Xeon).", "Our DFT code, r²SCAN single point (20 atoms, 6×6×6 k-mesh): 7 s on 16 vCPUs (AMD EPYC).", "Our DFT code, HSE06 single point with band energies (20 atoms, 3×3×3 k-mesh, bands at 1 k-point): 21 s on 16 vCPUs (AMD EPYC).", "Our DFT code, r²SCAN single point with band energies (20 atoms, 100 k-points, bands at 4 k-points): 10 s on 4 vCPUs (Intel Xeon).", "Our DFT code, r²SCAN DFPT Γ-point phonons, permittivity and Born charges with their ground state (20 atoms, 45 k-points, further k-points of its own for the field's response): 19 s on 16 vCPUs (AMD EPYC).", "pydefect, finite-size charge corrections, 31 runs: 2 to 4 s each on 4 vCPUs, summing to 88 s.", "Its runs, timed or not, include those on the perfect crystal, and the semilocal search for the defect's structures."]}}